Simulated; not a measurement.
{"material": "amorphous SiO₂/largely crystalline HfO₂ with an oxide layer of 75% P and 25% Pr", "family": "dipole layers between amorphous silica and largely crystalline hafnia", "design": {"dopant": "P", "codopant": "Pr", "share": 25}, "added_cations_1e14_per_cm2": {"P": 5.44, "Pr": 1.81}, "method": "Learned potentials made this structure. NEP89 quenched the two films, and PET-MAD relaxed them, and then, with every mass set to 25 u, melted the middle of the stack at 5000 K, held it at 3200 K for 4.5 ps, cooled it to 1400 K in 9 ps and then to 100 K, and relaxed it. r²SCAN in our DFT code at 500 eV (PAW, Γ point, dipole correction) then relaxed it for up to 12 steps, towards 0.12 eV/Å. Atoms tagged 0 stayed where the potentials put them, and those tagged 2 moved as one body. The undoped stacks' and crystalline oxides' values were calculated beforehand in our DFT code, with the same PAW files. A threshold shift is the vacuum step of a blank, which is the same stack with a layer of HfO₂, less this stack's. The learned potential is poor for open 4f shells, so it melted La in place of Pr, and only the DFT relaxation tells the two apart. There Pr is trivalent, with its 4f electrons held in the core, so their levels are left out of the gap. In trials with P alone, no chain of bonds joined the silica to the hafnia in 3 of 16 cells. The shift of such a cell is that of two separate faces with the oxide between them, and not of a bonded gate stack.", "check_against_measurements": "This method missed its check: for six elements, differences between mean shifts were 0.32 V off, where 0.25 was allowed and predicting no change gives 0.44. That supports a large change's direction, and not its size. The other quantities are unchecked. No measured shift was compared for P. No measured shift was compared for Pr.", "limits": "There is no silicon channel, gate metal or fixed charge, and the layer was put at the interface by hand. The potentials have no explicit long-range electrostatics. PET-MAD's energies favour large dipoles more than r²SCAN's do, so it probably exaggerates differences between layers. The slab's free faces can set its gap. The melt's height is fixed by an assumed volume for each oxide, which the added thickness mostly repeats.", "note": "This is one small glass. Its step scatters from glass to glass by 0.6 to 1.2 V, depending on the layer, so only the mean of many is a prediction. A state's shares are as our DFT code divides it among the atoms, and another division would give other shares.", "caution": "Some of these results are doubtful; see the notes after them.", "zero_of_the_shifts": "The blank only adds HfO₂ to HfO₂, which should shift nothing, yet its vacuum step lies 0.26 ± 0.05 V from that of the stack with no layer, for an unknown cause. So the zero of these shifts is unsure by about that much, and those from the blank were mostly more negative than the measured ones.", "threshold_shift_of_all_cells_V": {"mean": -0.481, "standard_error": 0.098, "cells": 127, "mean_from_the_stack_with_no_layer": -0.208}, "r2SCAN": {"vacuum_step_hafnia_less_silica_eV": 0.117, "slab_gap_eV": 3.895, "highest_filled_state_shares": {"Si": 0.0, "O": 0.95, "Hf": 0.04, "P": 0.0, "Pr": 0.01}, "lowest_empty_state_shares": {"Si": 0.31, "O": 0.68, "Hf": 0.0, "P": 0.0, "Pr": 0.0}, "threshold_shift_V": -1.365, "largest_force_left_eV_per_angstrom": 0.181, "dopants": {"P": {"effective_coordination_number": 3.91, "oxygen_bond_angstrom": 1.533, "share_of_its_oxygens_on_Si": 0.18, "share_of_its_oxygens_on_Hf": 0.55}, "Pr": {"effective_coordination_number": 5.1, "oxygen_bond_angstrom": 2.365, "share_of_its_oxygens_on_Si": 0.18, "share_of_its_oxygens_on_Hf": 0.64}}, "Si_O_Si_bridges": 45, "oxygens_on_one_Si": 6, "O_O_bonds": 0}, "structure_from_the_learned_potentials": {"cell_angstrom": [10.5, 10.5, 30.0], "elements": "Si O O O O O O Si O Si O O Si O Si Si O O O O O O O Si O Si Si Si O Si O O Si O Si O O O Si Si O O O O O O Si Si O O O O O O Si Si O O O O O Si Si O O O O Si O Si O Si Hf O O Hf O O Hf Hf Hf O O Hf O O Hf O O O O O O Hf Hf O O Hf O O O O O O O O Hf O O Hf O O Hf Hf O O Hf O O O O O O Hf O Hf O O O Hf O O O Hf Hf Hf Hf O O O O O Hf Hf P P O O O O O O O O P O O P O Pr O O O P P O O Pr O O", "tags": "11101010101011101001100101010110001111101001011000011100110100110100000121111222111222112121221211121112111222122122121122212111121221212121222211111111111111111111111111", "positions_angstrom": [[8.617, 2.561, 12.476], [2.4, 10.494, 11.135], [0.233, 4.415, 10.925], [4.388, 4.452, 6.043], [2.772, 8.092, 11.839], [7.135, 4.186, 5.976], [1.942, 2.478, 11.71], [8.097, 5.47, 6.351], [8.867, 1.732, 13.856], [2.338, 1.19, 5.787], [6.256, 1.309, 9.794], [5.652, 2.505, 7.42], [5.627, 7.444, 9.57], [7.014, 6.643, 9.785], [9.253, 4.962, 11.326], [0.326, 8.301, 8.412], [8.06, 8.675, 11.702], [5.387, 7.601, 8.02], [7.51, 8.94, 6.954], [6.292, 10.461, 12.204], [3.645, 8.706, 17.017], [2.685, 3.723, 7.755], [7.8, 0.941, 7.544], [0.574, 2.839, 10.872], [9.202, 10.196, 5.398], [6.039, 1.334, 11.397], [0.176, 9.542, 5.73], [4.101, 7.191, 11.939], [9.549, 5.746, 5.65], [3.055, 1.465, 11.079], [9.416, 6.534, 11.494], [5.148, 8.707, 5.758], [6.307, 1.23, 8.192], [0.181, 9.492, 7.344], [1.743, 9.015, 10.992], [8.819, 4.156, 12.665], [9.533, 8.215, 9.42], [4.453, 6.7, 10.425], [7.365, 5.243, 9.066], [5.132, 10.328, 6.015], [9.778, 2.036, 11.452], [1.743, 5.409, 5.815], [5.978, 4.854, 8.257], [3.684, 5.942, 12.922], [0.517, 6.892, 7.622], [0.882, 2.455, 9.336], [3.404, 8.704, 15.395], [0.481, 6.482, 6.048], [0.49, 7.967, 5.262], [2.345, 2.781, 5.33], [3.814, 0.568, 5.47], [5.878, 8.913, 10.196], [1.602, 8.595, 9.418], [8.117, 4.447, 10.254], [2.765, 4.144, 6.185], [6.256, 7.944, 6.69], [7.113, 2.38, 11.942], [7.238, 4.982, 15.646], [8.501, 5.274, 7.926], [4.483, 1.683, 11.846], [6.557, 0.323, 5.352], [7.849, 10.387, 6.283], [6.469, 8.952, 11.71], [0.242, 8.866, 11.624], [1.267, 0.123, 5.158], [3.401, 1.877, 9.55], [5.297, 0.058, 7.64], [2.272, 2.344, 8.5], [1.971, 1.234, 7.371], [5.749, 4.013, 6.866], [7.004, 6.656, 6.071], [9.418, 8.085, 11.048], [10.024, 2.228, 24.407], [5.07, 0.451, 19.793], [9.746, 4.555, 15.096], [0.689, 5.822, 20.789], [4.828, 1.223, 16.85], [3.626, 3.976, 24.834], [2.183, 7.475, 23.312], [4.774, 5.725, 24.4], [3.217, 4.512, 19.399], [8.15, 0.275, 15.763], [7.305, 3.949, 21.136], [10.022, 5.727, 24.416], [6.024, 5.726, 22.815], [6.066, 0.474, 24.781], [8.519, 7.302, 19.58], [2.002, 4.238, 21.066], [8.874, 7.478, 24.842], [8.24, 7.415, 17.508], [8.877, 0.484, 24.842], [4.806, 3.754, 20.431], [8.875, 3.976, 24.837], [4.773, 9.222, 24.406], [0.594, 9.036, 20.5], [0.773, 9.22, 22.83], [7.549, 9.186, 19.362], [8.257, 3.962, 19.227], [6.999, 7.383, 21.141], [0.817, 3.978, 24.78], [9.936, 8.662, 18.921], [4.028, 5.839, 17.904], [9.87, 7.509, 21.131], [3.301, 9.224, 23.018], [4.066, 6.226, 20.386], [4.079, 9.887, 14.626], [8.467, 9.456, 17.445], [8.553, 2.228, 23.018], [0.817, 0.477, 24.78], [7.439, 7.477, 23.309], [0.121, 0.544, 20.417], [3.626, 7.475, 24.833], [10.024, 9.226, 24.418], [5.848, 5.565, 20.772], [8.552, 9.229, 23.031], [3.298, 5.725, 23.017], [6.143, 9.339, 20.668], [0.78, 2.226, 22.825], [1.693, 5.874, 19.032], [7.17, 0.535, 21.268], [0.772, 5.73, 22.829], [3.304, 2.224, 23.024], [6.067, 3.982, 24.781], [6.038, 2.098, 20.555], [3.626, 0.473, 24.837], [4.924, 10.116, 17.85], [0.979, 1.409, 18.232], [6.965, 2.518, 18.916], [2.154, 9.239, 19.306], [7.44, 0.478, 23.314], [1.936, 7.468, 21.127], [8.551, 5.728, 23.028], [6.066, 7.472, 24.776], [0.637, 5.48, 16.273], [7.437, 3.978, 23.309], [3.08, 7.518, 18.985], [4.772, 2.225, 24.413], [9.048, 4.654, 17.38], [6.026, 2.232, 22.83], [9.484, 5.457, 19.83], [0.816, 7.477, 24.79], [6.027, 9.221, 22.824], [2.188, 3.975, 23.308], [2.189, 0.474, 23.31], [3.577, 5.719, 14.486], [1.849, 2.431, 17.399], [10.332, 7.097, 15.166], [6.514, 1.876, 14.59], [5.47, 7.916, 12.511], [1.798, 8.696, 15.035], [3.026, 2.78, 18.314], [4.912, 8.41, 19.301], [4.031, 7.142, 15.047], [4.454, 4.604, 14.914], [0.597, 8.192, 15.908], [6.939, 5.673, 19.064], [9.121, 0.723, 18.352], [8.519, 4.293, 15.968], [10.262, 9.358, 16.32], [6.025, 6.69, 16.976], [1.079, 3.739, 17.193], [6.423, 9.217, 16.99], [2.114, 5.491, 14.896], [10.204, 1.338, 19.191], [7.884, 1.56, 15.08], [8.345, 2.714, 16.081], [9.866, 2.762, 19.592], [4.212, 1.74, 14.86], [1.248, 7.333, 17.051], [2.168, 1.786, 16.091]]}, "structure_after_r2SCAN": {"cell_angstrom": [10.5, 10.5, 30.0], "elements": "Si O O O O O O Si O Si O O Si O Si Si O O O O O O O Si O Si Si Si O Si O O Si O Si O O O Si Si O O O O O O Si Si O O O O O O Si Si O O O O O Si Si O O O O Si O Si O Si Hf O O Hf O O Hf Hf Hf O O Hf O O Hf O O O O O O Hf Hf O O Hf O O O O O O O O Hf O O Hf O O Hf Hf O O Hf O O O O O O Hf O Hf O O O Hf O O O Hf Hf Hf Hf O O O O O Hf Hf P P O O O O O O O O P O O P O Pr O O O P P O O Pr O O", "tags": "11101010101011101001100101010110001111101001011000011100110100110100000121111222111222112121221211121112111222122122121122212111121221212121222211111111111111111111111111", "positions_angstrom": [[8.653, 2.657, 12.558], [2.433, 10.529, 11.083], [0.252, 4.417, 10.878], [4.388, 4.452, 6.043], [2.846, 8.143, 11.808], [7.135, 4.186, 5.976], [1.987, 2.508, 11.693], [8.097, 5.47, 6.351], [8.923, 2.003, 14.021], [2.338, 1.19, 5.787], [6.304, 1.363, 9.794], [5.652, 2.505, 7.42], [5.67, 7.476, 9.576], [7.056, 6.666, 9.749], [9.29, 4.999, 11.294], [0.326, 8.301, 8.412], [8.13, 8.709, 11.704], [5.387, 7.601, 8.02], [7.51, 8.94, 6.954], [6.391, 10.521, 12.175], [4.224, 8.624, 17.351], [2.685, 3.723, 7.755], [7.8, 0.941, 7.544], [0.596, 2.841, 10.891], [9.202, 10.196, 5.398], [6.094, 1.398, 11.408], [0.176, 9.542, 5.73], [4.183, 7.263, 11.986], [9.549, 5.746, 5.65], [3.1, 1.497, 11.064], [9.488, 6.564, 11.457], [5.148, 8.707, 5.758], [6.307, 1.23, 8.192], [0.181, 9.492, 7.344], [1.801, 9.036, 10.961], [8.857, 4.256, 12.657], [9.545, 8.246, 9.416], [4.533, 6.738, 10.474], [7.368, 5.244, 9.068], [5.132, 10.328, 6.015], [9.815, 2.075, 11.555], [1.743, 5.409, 5.815], [5.978, 4.854, 8.257], [3.827, 6.076, 13.03], [0.517, 6.892, 7.622], [0.886, 2.418, 9.353], [3.76, 8.625, 15.777], [0.481, 6.482, 6.048], [0.49, 7.967, 5.262], [2.345, 2.781, 5.33], [3.814, 0.568, 5.47], [5.968, 8.948, 10.173], [1.624, 8.594, 9.391], [8.129, 4.464, 10.253], [2.765, 4.144, 6.185], [6.256, 7.944, 6.69], [7.155, 2.435, 12.004], [7.213, 5.441, 16.008], [8.501, 5.274, 7.926], [4.526, 1.697, 11.825], [6.557, 0.323, 5.352], [7.849, 10.387, 6.283], [6.548, 9.009, 11.698], [0.307, 8.895, 11.603], [1.267, 0.123, 5.158], [3.431, 1.91, 9.527], [5.297, 0.058, 7.64], [2.272, 2.344, 8.5], [1.971, 1.234, 7.371], [5.749, 4.013, 6.866], [7.004, 6.656, 6.071], [9.479, 8.12, 11.048], [10.69, 2.611, 24.771], [5.676, 0.788, 20.218], [9.556, 4.853, 15.113], [1.316, 6.183, 21.133], [4.668, 1.266, 17.247], [4.292, 4.36, 25.198], [2.85, 7.858, 23.676], [5.441, 6.108, 24.764], [3.845, 4.772, 19.814], [8.453, 0.634, 16.04], [7.958, 4.328, 21.462], [10.688, 6.11, 24.78], [6.69, 6.109, 23.179], [6.732, 0.858, 25.145], [9.219, 7.693, 19.879], [2.601, 4.57, 21.445], [9.54, 7.861, 25.206], [8.721, 7.891, 17.841], [9.544, 0.867, 25.206], [5.452, 4.053, 20.785], [9.541, 4.359, 25.201], [5.439, 9.606, 24.77], [1.314, 9.425, 20.7], [1.44, 9.604, 23.194], [8.315, 9.584, 19.784], [8.848, 4.364, 19.508], [7.709, 7.747, 21.504], [1.483, 4.362, 25.144], [10.689, 9.012, 19.181], [4.772, 6.118, 18.526], [10.581, 7.917, 21.416], [3.968, 9.607, 23.382], [4.688, 6.48, 20.974], [4.407, 9.77, 14.908], [8.823, 9.913, 17.774], [9.219, 2.612, 23.382], [1.484, 0.86, 25.144], [8.105, 7.86, 23.672], [0.822, 0.912, 20.595], [4.292, 7.858, 25.197], [10.691, 9.61, 24.781], [6.53, 5.931, 21.139], [9.218, 9.612, 23.395], [3.964, 6.109, 23.381], [6.861, 9.701, 21.037], [1.447, 2.609, 23.189], [2.386, 6.238, 19.45], [7.849, 0.911, 21.626], [1.438, 6.113, 23.192], [3.971, 2.607, 23.388], [6.733, 4.365, 25.144], [6.714, 2.451, 20.921], [4.293, 0.856, 25.2], [5.027, 10.363, 18.448], [1.535, 1.86, 18.403], [7.587, 2.882, 19.253], [3.08, 9.652, 19.582], [8.106, 0.862, 23.678], [2.612, 7.876, 21.439], [9.217, 6.112, 23.391], [6.732, 7.855, 25.14], [0.647, 5.638, 16.121], [8.103, 4.362, 23.672], [3.818, 7.721, 19.604], [5.439, 2.609, 24.777], [9.199, 4.907, 17.483], [6.693, 2.615, 23.194], [10.171, 5.824, 20.05], [1.482, 7.861, 25.154], [6.693, 9.605, 23.187], [2.854, 4.358, 23.672], [2.855, 0.858, 23.673], [3.728, 5.718, 14.578], [2.19, 3.004, 17.521], [10.564, 7.426, 15.093], [6.575, 1.833, 14.749], [5.547, 8.012, 12.518], [2.143, 8.794, 15.551], [3.39, 3.444, 18.348], [5.651, 8.637, 19.747], [4.22, 7.043, 15.309], [4.496, 4.495, 14.861], [0.758, 8.33, 16.12], [7.599, 6.095, 19.428], [9.708, 1.104, 18.601], [8.453, 4.632, 16.152], [10.501, 9.556, 16.509], [6.483, 7.244, 17.478], [1.226, 4.19, 17.408], [6.765, 9.765, 17.604], [2.224, 5.58, 14.899], [10.806, 1.73, 19.416], [7.973, 1.801, 15.267], [8.173, 3.078, 16.194], [10.446, 3.131, 19.87], [4.329, 1.591, 15.132], [1.125, 7.272, 17.217], [2.417, 2.448, 16.151]]}, "notes_on_the_results": {"known_limit": "Where our DFT code holds a lanthanide's 4f shell in the core, it uses pslibrary's PAW files with an added f projector. That projector was set by agreement with VASP, so a repeat in VASP isn't wholly independent. "}, "run_times": ["melt and quench of 2 cells with the learned potential PET-MAD, 64 runs (170 atoms): 2,153 to 7,219 s each on 4 vCPUs (AMD EPYC, Intel Xeon).", "r²SCAN relaxation in our DFT code, 128 runs (170 atoms): 154 to 1,458 s each on 16 vCPUs (AMD EPYC, Intel Xeon).", "HSE06 single point in our DFT code, 4 runs (170 atoms): 589 to 889 s each on 16 vCPUs (AMD EPYC, Intel Xeon)."]}